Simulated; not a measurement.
{"material": "amorphous SiO₂/largely crystalline HfO₂ with an oxide layer of 75% Ti and 25% Pm", "family": "dipole layers between amorphous silica and largely crystalline hafnia", "design": {"dopant": "Ti", "codopant": "Pm", "share": 25}, "added_cations_1e14_per_cm2": {"Pm": 1.81, "Ti": 5.44}, "method": "Learned potentials made this structure. NEP89 quenched the two films, and PET-MAD relaxed them, and then, with every mass set to 25 u, melted the middle of the stack at 5000 K, held it at 3200 K for 4.5 ps, cooled it to 1400 K in 9 ps and then to 100 K, and relaxed it. r²SCAN in our DFT code at 500 eV (PAW, Γ point, dipole correction) then relaxed it for up to 12 steps, towards 0.12 eV/Å. Atoms tagged 0 stayed where the potentials put them, and those tagged 2 moved as one body. The undoped stacks' and crystalline oxides' values were calculated beforehand in our DFT code, with the same PAW files. A threshold shift is the vacuum step of a blank, which is the same stack with a layer of HfO₂, less this stack's. The learned potential is poor for open 4f shells, so it melted La in place of Pm, and only the DFT relaxation tells the two apart. There Pm is trivalent, with its 4f electrons held in the core, so their levels are left out of the gap.", "check_against_measurements": "This method missed its check: for six elements, differences between mean shifts were 0.32 V off, where 0.25 was allowed and predicting no change gives 0.44. That supports a large change's direction, and not its size. The other quantities are unchecked. No measured shift was compared for Pm. Measured with Ti alone, in other stacks: about +0.25 V for 1 nm of its oxide (Maeng et al., Applied Physics Letters 96, 082905, 2010).", "limits": "There is no silicon channel, gate metal or fixed charge, and the layer was put at the interface by hand. The potentials have no explicit long-range electrostatics. PET-MAD's energies favour large dipoles more than r²SCAN's do, so it probably exaggerates differences between layers. The slab's free faces can set its gap. The melt's height is fixed by an assumed volume for each oxide, which the added thickness mostly repeats.", "note": "This is one small glass. Its step scatters from glass to glass by 0.6 to 1.2 V, depending on the layer, so only the mean of many is a prediction. A state's shares are as our DFT code divides it among the atoms, and another division would give other shares.", "caution": "Some of these results are doubtful; see the notes after them.", "zero_of_the_shifts": "The blank only adds HfO₂ to HfO₂, which should shift nothing, yet its vacuum step lies 0.26 ± 0.05 V from that of the stack with no layer, for an unknown cause. So the zero of these shifts is unsure by about that much, and those from the blank were mostly more negative than the measured ones. This layer's mean shift is negative from the blank and positive from the stack with no layer, so the calculation doesn't show which way it moves a threshold.", "threshold_shift_of_all_cells_V": {"mean": -0.133, "standard_error": 0.073, "cells": 127, "mean_from_the_stack_with_no_layer": 0.135}, "r2SCAN": {"vacuum_step_hafnia_less_silica_eV": -0.717, "slab_gap_eV": 2.611, "highest_filled_state_shares": {"Si": 0.0, "O": 0.94, "Hf": 0.06, "Ti": 0.0, "Pm": 0.0}, "lowest_empty_state_shares": {"Si": 0.0, "O": 0.23, "Hf": 0.03, "Ti": 0.74, "Pm": 0.0}, "threshold_shift_V": -0.443, "largest_force_left_eV_per_angstrom": 0.094, "dopants": {"Pm": {"effective_coordination_number": 6.22, "oxygen_bond_angstrom": 2.444, "share_of_its_oxygens_on_Si": 0.2, "share_of_its_oxygens_on_Hf": 0.8}, "Ti": {"effective_coordination_number": 4.46, "oxygen_bond_angstrom": 1.876, "share_of_its_oxygens_on_Si": 0.35, "share_of_its_oxygens_on_Hf": 0.61}}, "Si_O_Si_bridges": 42, "oxygens_on_one_Si": 12, "O_O_bonds": 0}, "structure_from_the_learned_potentials": {"cell_angstrom": [10.5, 10.5, 29.0], "elements": "Si Si O O Si O Si O Si Si O O O O O O Si O O Si O O Si O O O O O Si O O O O Si O O Si Si O O Si O Si Si O O Si Si O O O O O O Si O O O O O O O Si O O Si O Si Si O O Si O O O O O O Hf O Hf O O O Hf O O O O O O O Hf O O Hf O O O Hf O Hf Hf Hf Hf O Hf O Hf Hf O Hf O O O O O Hf O O Hf Hf O O Hf Hf O O O O O O O O O Hf Hf O O O Hf O Hf Hf O O Ti O O O Pm Ti O Ti O Ti O Ti O O O Ti O O O Pm O", "tags": "01010000111000011101111001001111111001100001110001010110001110011110111022211112211121111122122211112122122121122121211221212111121112221121111211111111111111111111111", "positions_angstrom": [[4.026, 0.804, 5.995], [8.787, 4.643, 10.251], [7.85, 9.579, 5.149], [8.069, 6.013, 9.739], [6.425, 9.243, 5.907], [7.815, 1.216, 8.363], [9.622, 6.257, 5.824], [5.628, 2.714, 8.642], [4.886, 7.965, 10.747], [2.903, 2.488, 10.654], [2.583, 5.698, 11.399], [0.784, 2.546, 5.304], [5.471, 4.987, 5.355], [0.204, 5.222, 5.124], [9.85, 6.064, 7.443], [6.086, 7.751, 9.654], [7.032, 2.241, 9.326], [1.731, 9.858, 9.313], [6.724, 6.075, 7.416], [6.653, 6.335, 9.036], [10.297, 4.63, 9.646], [3.68, 3.728, 10.027], [2.563, 4.661, 12.627], [9.876, 7.841, 5.477], [8.093, 5.905, 5.315], [4.685, 9.409, 11.513], [2.8, 4.302, 5.243], [1.184, 4.244, 7.317], [4.089, 7.901, 15.907], [6.806, 1.583, 10.782], [1.677, 6.193, 8.88], [2.1, 1.852, 9.377], [8.647, 1.749, 12.847], [4.757, 4.046, 8.901], [5.595, 5.231, 9.557], [3.598, 0.368, 7.528], [8.024, 10.09, 8.272], [2.234, 6.772, 10.268], [5.057, 6.873, 11.907], [4.524, 2.376, 5.839], [1.084, 0.961, 5.607], [5.212, 10.276, 5.523], [9.383, 9.387, 5.719], [8.721, 9.07, 11.186], [10.287, 2.962, 14.444], [3.874, 1.338, 11.227], [1.238, 4.073, 5.705], [2.177, 0.593, 8.317], [4.113, 4.438, 7.496], [0.773, 9.832, 15.7], [6.049, 7.687, 5.508], [3.539, 7.649, 9.914], [2.629, 0.649, 5.127], [8.302, 9.331, 9.652], [7.317, 1.02, 12.203], [6.734, 9.429, 7.509], [9.28, 9.691, 7.324], [1.032, 0.646, 7.195], [7.998, 3.491, 9.454], [2.183, 3.179, 11.971], [1.131, 7.802, 10.856], [10.432, 10.447, 5.026], [4.257, 4.004, 5.939], [7.743, 9.965, 12.094], [7.035, 5.77, 13.368], [1.191, 9.401, 10.768], [6.298, 10.169, 19.58], [0.467, 5.274, 8.337], [3.689, 0.033, 12.168], [8.642, 7.6, 11.794], [2.102, 10.056, 11.957], [6.55, 6.152, 5.822], [5.485, 9.803, 23.162], [7.951, 8.384, 21.82], [2.936, 9.926, 23.275], [0.638, 1.35, 17.535], [9.408, 5.304, 14.26], [0.21, 1.155, 21.324], [0.615, 4.726, 15.329], [10.458, 9.954, 23.318], [9.787, 1.38, 22.966], [1.003, 4.62, 17.476], [0.171, 8.318, 21.262], [3.349, 6.239, 19.205], [9.554, 4.717, 22.833], [8.851, 4.317, 11.82], [8.764, 10.302, 15.186], [7.905, 7.44, 15.228], [8.508, 2.26, 19.605], [0.259, 4.778, 21.293], [3.047, 6.584, 23.203], [7.975, 4.532, 21.649], [6.813, 1.507, 18.99], [0.551, 3.043, 23.112], [8.42, 6.409, 23.293], [6.707, 9.988, 21.592], [6.012, 3.324, 18.517], [2.269, 3.387, 15.554], [5.404, 4.977, 21.155], [10.263, 1.082, 19.32], [5.515, 1.327, 21.357], [4.646, 7.778, 19.064], [4.19, 8.266, 22.714], [1.88, 3.039, 21.586], [9.522, 8.09, 19.403], [2.703, 8.293, 21.3], [1.592, 9.989, 21.669], [4.004, 4.659, 13.521], [4.242, 1.08, 22.966], [6.939, 6.655, 16.904], [7.578, 3.114, 14.948], [9.612, 8.059, 22.87], [0.36, 6.469, 23.174], [0.792, 2.921, 19.581], [2.78, 4.831, 21.359], [3.171, 1.131, 17.098], [5.768, 1.77, 23.974], [1.666, 6.758, 17.772], [0.383, 8.491, 17.793], [8.638, 2.989, 23.674], [6.916, 6.358, 21.776], [7.236, 1.008, 15.13], [8.026, 0.899, 22.244], [2.931, 8.495, 18.282], [4.31, 4.967, 22.868], [4.524, 4.539, 19.317], [3.283, 3.024, 19.582], [9.983, 8.139, 13.97], [0.601, 6.569, 19.497], [3.466, 3.044, 23.037], [1.382, 10.3, 19.537], [8.384, 6.591, 20.139], [7.331, 1.721, 17.084], [5.539, 6.796, 23.15], [2.72, 1.175, 21.445], [1.674, 6.493, 21.605], [2.109, 2.887, 17.913], [9.024, 10.012, 19.443], [5.998, 4.322, 23.654], [7.987, 4.824, 17.204], [9.716, 8.409, 15.977], [5.38, 8.091, 20.978], [1.854, 10.053, 17.446], [6.827, 2.837, 22.735], [3.737, 4.199, 17.404], [0.308, 6.622, 16.146], [8.826, 3.624, 13.585], [3.344, 9.355, 15.895], [1.528, 5.225, 13.688], [5.306, 7.981, 17.051], [0.13, 0.418, 13.861], [8.682, 6.918, 13.57], [4.986, 2.507, 15.612], [5.344, 6.116, 13.487], [5.729, 10.429, 15.835], [3.98, 4.009, 15.602], [6.236, 1.102, 13.367], [6.773, 3.628, 16.624], [3.627, 0.438, 13.731], [5.91, 6.213, 18.704], [8.439, 7.758, 17.66], [4.159, 0.617, 15.523], [4.886, 7.54, 14.546], [5.748, 5.074, 15.889], [3.086, 6.672, 16.233], [9.484, 4.613, 19.308], [10.203, 9.847, 11.299]]}, "structure_after_r2SCAN": {"cell_angstrom": [10.5, 10.5, 29.0], "elements": "Si Si O O Si O Si O Si Si O O O O O O Si O O Si O O Si O O O O O Si O O O O Si O O Si Si O O Si O Si Si O O Si Si O O O O O O Si O O O O O O O Si O O Si O Si Si O O Si O O O O O O Hf O Hf O O O Hf O O O O O O O Hf O O Hf O O O Hf O Hf Hf Hf Hf O Hf O Hf Hf O Hf O O O O O Hf O O Hf Hf O O Hf Hf O O O O O O O O O Hf Hf O O O Hf O Hf Hf O O Ti O O O Pm Ti O Ti O Ti O Ti O O O Ti O O O Pm O", "tags": "01010000111000011101111001001111111001100001110001010110001110011110111022211112211121111122122211112122122121122121211221212111121112221121111211111111111111111111111", "positions_angstrom": [[4.026, 0.804, 5.995], [8.782, 4.653, 10.194], [7.85, 9.579, 5.149], [8.077, 6.036, 9.713], [6.425, 9.243, 5.907], [7.815, 1.216, 8.363], [9.622, 6.257, 5.824], [5.628, 2.714, 8.642], [4.868, 8.007, 10.676], [2.887, 2.514, 10.609], [2.586, 5.72, 11.303], [0.784, 2.546, 5.304], [5.471, 4.987, 5.355], [0.204, 5.222, 5.124], [9.85, 6.064, 7.443], [6.078, 7.776, 9.602], [7.05, 2.275, 9.294], [1.712, 9.876, 9.315], [6.724, 6.075, 7.416], [6.652, 6.348, 9.027], [10.32, 4.648, 9.66], [3.679, 3.747, 10.0], [2.556, 4.7, 12.542], [9.876, 7.841, 5.477], [8.093, 5.905, 5.315], [4.672, 9.446, 11.45], [2.8, 4.302, 5.243], [1.184, 4.244, 7.317], [4.085, 7.964, 15.772], [6.836, 1.656, 10.764], [1.661, 6.243, 8.82], [2.078, 1.876, 9.34], [8.669, 1.724, 12.797], [4.773, 4.054, 8.895], [5.608, 5.238, 9.558], [3.598, 0.368, 7.528], [8.024, 10.09, 8.272], [2.224, 6.816, 10.204], [5.019, 6.9, 11.815], [4.524, 2.376, 5.839], [1.084, 0.961, 5.607], [5.212, 10.276, 5.523], [9.383, 9.387, 5.719], [8.699, 9.089, 11.176], [10.328, 2.95, 14.328], [3.86, 1.352, 11.149], [1.238, 4.073, 5.705], [2.177, 0.593, 8.317], [4.113, 4.438, 7.496], [0.76, 9.885, 15.552], [6.049, 7.687, 5.508], [3.517, 7.707, 9.843], [2.629, 0.649, 5.127], [8.309, 9.337, 9.642], [7.313, 1.042, 12.166], [6.734, 9.429, 7.509], [9.28, 9.691, 7.324], [1.032, 0.646, 7.195], [8.028, 3.526, 9.329], [2.162, 3.208, 11.914], [1.115, 7.818, 10.834], [10.432, 10.447, 5.026], [4.257, 4.004, 5.939], [7.7, 9.976, 12.062], [7.018, 5.817, 13.258], [1.17, 9.416, 10.765], [6.278, 10.249, 19.424], [0.467, 5.274, 8.337], [3.675, 0.065, 12.108], [8.61, 7.603, 11.724], [2.081, 10.085, 11.944], [6.55, 6.152, 5.822], [5.483, 9.87, 23.001], [7.948, 8.451, 21.658], [2.933, 9.994, 23.114], [0.617, 1.416, 17.392], [9.386, 5.298, 14.18], [0.215, 1.234, 21.172], [0.606, 4.763, 15.222], [10.456, 10.022, 23.157], [9.784, 1.447, 22.804], [0.935, 4.656, 17.346], [0.177, 8.367, 21.106], [3.313, 6.319, 19.075], [9.552, 4.785, 22.671], [8.798, 4.294, 11.752], [8.749, 10.34, 15.103], [7.906, 7.456, 15.126], [8.519, 2.389, 19.465], [0.258, 4.854, 21.138], [3.044, 6.651, 23.042], [7.973, 4.599, 21.487], [6.806, 1.599, 18.901], [0.548, 3.11, 22.951], [8.417, 6.477, 23.132], [6.704, 10.055, 21.431], [5.972, 3.386, 18.385], [2.273, 3.441, 15.44], [5.405, 5.026, 20.999], [10.237, 1.163, 19.181], [5.512, 1.395, 21.195], [4.604, 7.859, 18.928], [4.188, 8.333, 22.552], [1.878, 3.106, 21.425], [9.503, 8.166, 19.263], [2.7, 8.36, 21.138], [1.589, 10.057, 21.508], [3.993, 4.7, 13.424], [4.24, 1.147, 22.805], [6.935, 6.725, 16.828], [7.606, 3.157, 14.876], [9.61, 8.126, 22.709], [0.357, 6.537, 23.013], [0.773, 2.997, 19.435], [2.778, 4.898, 21.197], [3.155, 1.196, 16.983], [5.765, 1.837, 23.813], [1.646, 6.836, 17.63], [0.362, 8.564, 17.654], [8.635, 3.057, 23.513], [6.914, 6.425, 21.614], [7.237, 1.057, 15.087], [8.023, 0.967, 22.083], [2.896, 8.56, 18.122], [4.307, 5.034, 22.706], [4.486, 4.618, 19.184], [3.261, 3.088, 19.441], [9.953, 8.212, 13.841], [0.553, 6.611, 19.315], [3.464, 3.111, 22.875], [1.356, 10.364, 19.386], [8.381, 6.636, 19.963], [7.346, 1.8, 17.002], [5.536, 6.863, 22.988], [2.718, 1.242, 21.283], [1.671, 6.561, 21.444], [2.084, 2.949, 17.779], [9.0, 10.096, 19.362], [5.996, 4.39, 23.493], [7.983, 4.907, 17.163], [9.704, 8.472, 15.859], [5.374, 8.171, 20.827], [1.822, 10.124, 17.292], [6.825, 2.904, 22.573], [3.697, 4.296, 17.283], [0.307, 6.684, 16.002], [8.85, 3.609, 13.509], [3.342, 9.42, 15.761], [1.503, 5.277, 13.578], [5.284, 8.038, 16.93], [0.026, 0.399, 13.729], [8.674, 6.931, 13.495], [4.995, 2.571, 15.533], [5.332, 6.161, 13.395], [5.732, 10.487, 15.785], [3.983, 4.064, 15.494], [6.233, 1.172, 13.32], [6.78, 3.703, 16.54], [3.652, 0.51, 13.65], [5.873, 6.297, 18.596], [8.4, 7.893, 17.532], [4.164, 0.677, 15.44], [4.913, 7.619, 14.426], [5.76, 5.138, 15.792], [3.084, 6.73, 16.087], [9.52, 4.684, 19.188], [10.184, 9.871, 11.309]]}, "notes_on_the_results": {"known_limit": "Where our DFT code holds a lanthanide's 4f shell in the core, it uses pslibrary's PAW files with an added f projector. That projector was set by agreement with VASP, so a repeat in VASP isn't wholly independent. "}, "run_times": ["melt and quench of 2 cells with the learned potential PET-MAD, 64 runs (167 atoms): 2,032 to 8,424 s each on 4 vCPUs (AMD EPYC, Intel Xeon).", "r²SCAN relaxation in our DFT code, 128 runs (167 atoms): 123 to 1,285 s each on 16 vCPUs (AMD EPYC, Intel Xeon).", "HSE06 single point in our DFT code, 4 runs (167 atoms): 502 to 1,219 s each on 16 vCPUs (AMD EPYC, Intel Xeon)."]}